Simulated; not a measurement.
{"formula": "CaEuCu2Sb2", "space_group": "P-3m1", "property": "electric field gradients and quadrupole couplings", "method": {"name": "r²SCAN", "program": "dft", "known_error": "In our tests on 74 crystals, none a known magnet or with a U, 83 quadrupole couplings lay typically 10% from the measured ones, but small ones can be far off, and in four salts with nearly degenerate d orbitals Fe's Mössbauer splittings were mostly 1.6 to 3 times too large."}, "notes": ["The gradients are for atoms at rest. Vzz is the tensor's principal value of largest size. A coupling is the size of eQVzz/h, for the isotope's tabulated quadrupole moment Q (Stone, IAEA, INDC(NDS)-0833, 2021).", "Spin–orbit coupling is left out, which can move the gradients at and beside Eu and Sb. In our tests it moved some heavy elements' by next to nothing, and Bi's in Bi₂Se₃ by over half.", "We haven't compared a gradient at Eu with measurement, so the known error doesn't cover it.", "The gradients are those of the magnetic state, whose order, uneven filling of the orbitals or slight distortion can give a site a gradient or an asymmetry that the structure's symmetry forbids. Where it makes a site's atoms differ, the largest is given. An NQR line leaves out the hyperfine field of that order, which would split it.", "The remaining notes are on the crystal's structure and ground state.", "r²SCAN puts Eu's filled 4f levels too high, which narrows the gap of a compound of divalent Eu or closes it, and its volume can be 5% too small.", "r²SCAN can choose the wrong magnetic order in a metal."], "caution": "Some of these results are doubtful; see the notes after them.", "values": {"sites": {"Ca": {"Vzz_1e21_V_per_m2": -0.29, "asymmetry": 0.0, "isotope": "43Ca", "quadrupole_coupling_size_MHz": 0.282, "highest_NQR_line_MHz": 0.06}, "Eu": {"Vzz_1e21_V_per_m2": -0.91, "asymmetry": 0.0, "isotope": "151Eu", "quadrupole_coupling_size_MHz": 19.9, "highest_NQR_line_MHz": 5.96}, "Cu": {"Vzz_1e21_V_per_m2": 6.9, "asymmetry": 0.0, "Vzz_axis": "along c", "isotope": "63Cu", "quadrupole_coupling_size_MHz": 36.7, "highest_NQR_line_MHz": 18.4}, "Sb": {"Vzz_1e21_V_per_m2": -6.46, "asymmetry": 0.0, "isotope": "121Sb", "quadrupole_coupling_size_MHz": 84.8, "highest_NQR_line_MHz": 25.4}}}, "structure": {"cell": {"a": 4.449, "c": 8.402}, "sites": [["Ca", "1a", 0, 0, 0], ["Eu", "1b", 0, 0, 0.5], ["Cu", "2d", "1/3", "2/3", 0.2446], ["Sb", "2d", "1/3", "2/3", 0.7551]], "relaxed_in": "r²SCAN", "starting_structure": "a calculated one from the Open Quantum Materials Database"}, "ground_state": {"method": "r²SCAN", "program": "dft", "energy_above_hull_meV_per_atom": 0, "magnetic_order": "ferromagnetic", "kind_of_order_is_decided_in_this_method": false}, "notes_on_the_results": {"notes": ["By Löwdin's projections, Cu's d orbitals hold 9.79 electrons, and dxy + dx²−y² − (dxz + dyz)/2 − dz² is −0.04, with z along the axis of Vzz. These counts move charge from anions to cations, so they compare only between sites with like neighbours, and to about 0.03 electron. A positive imbalance makes Vzz more positive, but uneven p orbitals, which aren't counted, often outweigh it.", "At Ca, Eu and Sb, a coarser mesh of k-points may change the gradient by up to a quarter, or by 0.04 × 10²¹ V/m² where it is small.", "The remaining notes are on the crystal's structure and ground state.", "The magnetic order is undecided, since the lowest states are too close to rank with confidence.", "Spin–orbit coupling takes the ground state's density of states at the Fermi level from 0.14 to 0.31 per eV per atom."]}, "run_times": {"this_property": ["r²SCAN single point with electric field gradients, 2 runs (6 atoms, spin-polarised): 48 s (1,568 k-points) and 72 s (3,240 k-points) on 16 vCPUs (Intel Xeon).", "r²SCAN single point (6 atoms, 726 k-points, spin-polarised): 1.8 min on 4 vCPUs (Intel Xeon).", "Together these used 39 vCPU-minutes."]}}